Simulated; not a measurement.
{"formula": "C24H22CuN4O4", "space_group": "P-1", "property": "band gap", "method": {"name": "HSE06, without phonons or spin–orbit coupling", "program": "dft", "known_error": "In our tests on nine magnetic oxides of copper, HSE06's gap was always wider than the measured one, by 1.4 eV on average."}, "notes": ["The least direct gap is taken within one spin.", "Excitations within a partly filled d shell can absorb light far below this gap.", "Coordinates of k are in the reciprocal axes of the conventional cell.", "The remaining notes are on the crystal's structure and ground state.", "r²SCAN binds monovalent Cu in oxides too weakly against divalent Cu and the metal, by about 0.1 eV for each Cu atom in our test against measurement. So it makes Cu₂O unstable against CuO and Cu, though the real one is stable.", "r²SCAN+rVV10 can choose the wrong magnetic order, or give one to a crystal that really has none."], "caution": "The crystal's structure or ground state is in some doubt; see the notes after the results.", "structure": {"cell": {"a": 6.41, "b": 7.034, "c": 11.36, "alpha": 92.41, "beta": 98.16, "gamma": 95.72}, "sites": [["N", "2i", 0.2556, 0.6735, 0.9454], ["N", "2i", 0.4012, 0.7471, 0.8747], ["H", "2i", 0.0089, 0.701, 0.767], ["H", "2i", 0.1093, 0.3037, 0.4504], ["H", "2i", 0.0867, 0.5394, 0.1127], ["H", "2i", 0.1549, 0.7505, 0.4109], ["H", "2i", 0.1882, 0.1224, 0.6567], ["H", "2i", 0.2135, 0.7321, 0.2104], ["H", "2i", 0.2422, 0.3694, 0.702], ["H", "2i", 0.3295, 0.5144, 0.2052], ["H", "2i", 0.3447, 0.1914, 0.2915], ["H", "2i", 0.4542, 0.2271, 0.702], ["H", "2i", 0.4625, 0.1935, 0.5071], ["Cu", "1a", 0, 0, 0], ["C", "2i", 0.0584, 0.7211, 0.584], ["C", "2i", 0.1229, 0.7211, 0.7058], ["C", "2i", 0.2062, 0.751, 0.5061], ["C", "2i", 0.2405, 0.6129, 0.1515], ["C", "2i", 0.2669, 0.1805, 0.8431], ["C", "2i", 0.2911, 0.2266, 0.718], ["C", "2i", 0.3389, 0.7511, 0.7512], ["C", "2i", 0.3558, 0.6845, 0.0551], ["C", "2i", 0.4066, 0.1915, 0.0585], ["C", "2i", 0.4203, 0.7812, 0.552], ["C", "2i", 0.4304, 0.2302, 0.9389], ["C", "2i", 0.4886, 0.782, 0.6737], ["O", "2i", 0.0898, 0.0942, 0.8569], ["O", "2i", 0.2489, 0.1149, 0.1019]], "relaxed_in": "r²SCAN+rVV10", "starting_structure": "a measured one from the Crystallography Open Database"}, "values": {"band_gap_eV": 3.12, "gap_type": "indirect, but nearly direct", "valence_top_at": "zone-boundary point k = (−0.5, 0.5, 0.5)", "conduction_bottom_at": "zone-boundary point k = (0, 0, 0.5)", "least_direct_gap_eV": 3.14, "least_direct_gap_at": "zone-boundary point k = (−0.5, 0.5, 0.5)", "sizes_of_the_largest_moments_within_atomic_spheres_μB": {"Cu": 0.74}}, "ground_state": {"method": "r²SCAN+rVV10", "program": "dft", "energy_above_hull_meV_per_atom": 213, "band_gap_eV": 1.47, "magnetic_order": "ferromagnetic", "kind_of_order_is_decided_in_this_method": false}, "notes_on_the_results": {"notes": ["Both edges belong to the minority spin.", "The remaining notes are on the crystal's structure and ground state.", "The magnetic order is undecided, since the lowest states are too close to rank with confidence."]}, "run_times": {"this_property": ["HSE06 single point with band energies (55 atoms, 18 k-points, bands at 6 k-points, spin-polarised): 76 s on 32 vCPUs (Intel Xeon)."]}}